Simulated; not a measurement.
{"formula": "Ba2TiSe2S2", "space_group": "I4/mmm", "property": "refractive index and optical absorption", "method": {"name": "r²SCAN+rVV10 by independent particles, moved to HSE06's gap, without excitons, local fields, phonons or spin–orbit coupling", "program": "dft"}, "caution": "Some of these results are doubtful; see the notes after them.", "values": {"refractive_index_at_589_nm": null, "onset_of_direct_absorption_at_1_per_μm_eV": null}, "structure": {"cell": {"a": 4.782, "c": 16.252}, "sites": [["Ba", "4e", 0, 0, 0.3616], ["Ti", "2a", 0, 0, 0], ["Se", "4e", 0, 0, 0.1615], ["S", "4c", 0, 0.5, 0]], "relaxed_in": "r²SCAN+rVV10", "starting_structure": "a guess, made by putting other elements into another crystal's structure, and relaxing or resizing it with learned potentials"}, "ground_state": {"method": "r²SCAN+rVV10", "program": "dft", "energy_above_hull_meV_per_atom": 0, "magnetic_order": "none"}, "notes_on_the_results": {"notes": ["The unshifted direct gap is under 0.15 eV. The dipoles grow as one over that gap, and a shift doesn't shrink them, so the absorption near the edge can be far too high. So none of the figures in these notes is given as a value.", "Optical spectrum by independent particles, in the DFT code with r²SCAN+rVV10, without excitons, local fields, phonons or spin–orbit coupling. Every transition is moved up by 0.41 eV, which makes the least direct gap 0.47 eV, as in HSE06. That is also its band gap.", "The transition across r²SCAN+rVV10's least direct gap, at Γ, is forbidden or nearly so: its Kane energy 2|p|²/m is under 0.01 eV. The first one at that point whose mean Kane energy is 1 eV or more lies 1.14 eV higher.", "Averaged over polarisations, absorption reaches 1 per μm (10⁴ cm⁻¹) at 0.65 eV, which is 0.18 eV above the band gap of 0.47 eV, and 10 per μm at 1.62 eV. At 589 nm (2.10 eV) it is 31 per μm.", "Some polarisation reaches 1 per μm at 0.63 eV, and at 1.40 eV all of them do, a spread of 0.77 eV. By axis, it is first reached at 0.63 eV across c and 1.40 eV along c.", "Up to 7 eV, the mean ε₂ has peaks of 2.1 at 0.8 eV, 12 at 2.3 eV and 8.0 at 5.6 eV.", "With the ions held, the mean permittivity is 10.02 in the static limit, for a long-wave index of 3.17 and a birefringence of 0.304. At 589 nm the mean refractive index is 3.60 (3.69 across c and 3.44 along c), with a birefringence of 0.254. That photon's energy lies above the direct gap, so the index there is the real part of a complex one, and can change fast with the wavelength. The mean index doesn't rise from 656 nm to 486, where it is 3.87 and 2.38, so it has no Abbe number.", "Sunlight (AM1.5G) offers 66.8 mA/cm² above the band gap of 0.47 eV, of which a film 500 nm thick on a mirror, with no reflection at its front, absorbs 58.3. With only the radiative loss of a perfect absorber with that gap, the film's efficiency would be 11.2%.", "The shift exceeds the gap that it corrects, so the strength of the absorption near the edge is uncertain.", "The remaining notes are on the crystal's structure and ground state.", "In r²SCAN+rVV10, a gap as narrow as this crystal's is often half the real one, or less."], "on_the_method": {"known_error": "Our tests don't cover a spectrum that fails its checks."}}, "run_times": {"this_property": ["HSE06 single point with band energies, 2 runs (7 atoms, 147 k-points): 26 s (bands at 5 k-points) and 26 s (bands at 3 k-points) on 16 vCPUs (AMD EPYC).", "HSE06 single point (7 atoms, 147 k-points): 40 s on 16 vCPUs (AMD EPYC).", "r²SCAN+rVV10 single point with independent-particle optics, 2 runs (7 atoms, 392 k-points): 21 s (1 k-point for the optics, 25 empty bands) and 3.3 min (49 empty bands) on 4 vCPUs (AMD EPYC).", "Together these used 39 vCPU-minutes."]}}